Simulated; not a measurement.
{"formula": "CrHfN", "space_group": "P4/nmm", "property": "electric field gradients and quadrupole couplings", "method": {"name": "r²SCAN", "program": "dft", "known_error": "In our tests on 74 crystals, none a known magnet or with a U, 83 quadrupole couplings lay typically 10% from the measured ones, but small ones can be far off, and in four salts with nearly degenerate d orbitals Fe's Mössbauer splittings were mostly 1.6 to 3 times too large."}, "notes": ["The gradients are for atoms at rest. Vzz is the tensor's principal value of largest size. A coupling is the size of eQVzz/h, for the isotope's tabulated quadrupole moment Q (Stone, IAEA, INDC(NDS)-0833, 2021).", "Spin–orbit coupling is left out, which can move the gradients at and beside Hf. In our tests it moved some heavy elements' by next to nothing, and Bi's in Bi₂Se₃ by over half.", "The gradients are those of the magnetic state, whose order, uneven filling of the orbitals or slight distortion can give a site a gradient or an asymmetry that the structure's symmetry forbids. Where it makes a site's atoms differ, the largest is given. An NQR line leaves out the hyperfine field of that order, which would split it.", "The remaining notes are on the crystal's structure and ground state.", "r²SCAN can give a metal moments that are too large, or that the real one lacks, and can choose the wrong order.", "r²SCAN puts the magnetic metals Cr, Fe and Co too low in energy beside many of their compounds, so this crystal's energy above the hull may be too high."], "caution": "Some of these results are doubtful; see the notes after them.", "values": {"sites": {"Cr": {"Vzz_1e21_V_per_m2": -1.36, "asymmetry": 0.0, "isotope": "53Cr", "quadrupole_coupling_size_MHz": 4.92, "highest_NQR_line_MHz": 2.46}, "Hf": {"Vzz_1e21_V_per_m2": 11.4, "asymmetry": 0.0, "isotope": "177Hf", "quadrupole_coupling_size_MHz": 925, "highest_NQR_line_MHz": 198}, "N": {"Vzz_1e21_V_per_m2": 1.66, "asymmetry": 0.0, "Vzz_axis": "along c (along its bonds to Cr and Hf)", "isotope": "14N", "quadrupole_coupling_size_MHz": 0.821, "highest_NQR_line_MHz": 0.615}}}, "structure": {"origin_choice": 2, "cell": {"a": 3.132, "c": 7.457}, "sites": [["Cr", "2c", 0.25, 0.25, 0.0814], ["Hf", "2c", 0.25, 0.25, 0.6646], ["N", "2c", 0.25, 0.25, 0.3613]], "relaxed_in": "r²SCAN", "starting_structure": "a calculated one from the Alexandria database"}, "ground_state": {"method": "r²SCAN", "program": "dft", "energy_above_hull_meV_per_atom": 68, "magnetic_order": "antiferromagnetic"}, "notes_on_the_results": {"notes": ["By Löwdin's projections, N's p orbital along the axis of Vzz holds 1.39 electrons, and the two across it 1.44 each on average. These counts move charge from anions to cations, so they compare only between sites with like neighbours, and to about 0.03 electron. In our tests an imbalance of under 0.2 electron followed the gradient poorly.", "At Cr and Hf, a coarser mesh of k-points may change the gradient by up to a quarter, or by 0.04 × 10²¹ V/m² where it is small."]}, "run_times": {"this_property": ["r²SCAN single point with electric field gradients, 2 runs (12 atoms, spin-polarised): 31 s (676 k-points) and 34 s (1,176 k-points) on 16 vCPUs (AMD EPYC).", "r²SCAN single point (12 atoms, 648 k-points, spin-polarised): 43 s on 16 vCPUs (AMD EPYC).", "Together these used 29 vCPU-minutes."]}}